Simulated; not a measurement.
{"formula": "CsI", "space_group": "Pm-3m", "property": "the optical frequencies, with the atoms that move in each", "method": {"name": "lattice dynamics at Γ, starting from the crystal as relaxed in LDA", "program": "our DFT code", "run_in": "LDA", "as_run": ["Our DFT code calculated the vibrations at Γ by perturbation theory in LDA, for the relaxed crystal."], "in_general": "The harmonic frequencies at the zone centre of the primitive cell are calculated in the ground state's own method and magnetic order, for a metal or an insulator. They leave out the longitudinal shift, anharmonicity and the rest of the zone, so they can't show that a crystal is stable. Against 15 or more crystals' measurements, r²SCAN's and HSE06's highest frequency was typically 2 or 3% off, more if soft. Our DFT code gives the force constants, or VASP the forces on displaced atoms, from which our own scripts take them. The scripts impose the crystal's symmetry and the acoustic sum rule, and find the modes."}, "notes": ["Our DFT code calculated the vibrations at Γ by perturbation theory in LDA, for the relaxed crystal."], "values": {"lowest_optical_vibration_at_Γ_in_cm⁻¹": 68, "highest_vibration_at_Γ_without_the_longitudinal_shift_in_cm⁻¹": 68}, "structure": {"cell": {"a": 4.402}, "sites": [["Cs", "1a", 0, 0, 0], ["I", "1b", 0.5, 0.5, 0.5]], "relaxed_in": "LDA", "starting_structure": "a measured one from the Crystallography Open Database"}, "notes_on_the_results": {"notes": ["Optical vibrations at Γ in cm⁻¹: 68 (×3). Its kinetic energy is 51% I and 49% Cs. In a polar crystal these are the transverse frequencies.", "Each element's frequency in cm⁻¹, if one of its atoms moved in every primitive cell, all in step, with the other atoms held, as a root mean square over sites and directions: Cs 48 and I 49. The root mean square of all the frequencies at Γ, with the three acoustic ones as zero, is 48 cm⁻¹."]}, "run_times": {"this_calculation": ["Our DFT code, LDA DFPT Γ-point phonons with their ground state (2 atoms, 5×5×5 k-mesh): 2 s on 4 vCPUs (Intel Xeon)."]}}